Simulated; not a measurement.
{"formula": "Cs2AcPaS4", "space_group": "P2/m", "property": "band gap", "method": {"name": "HSE06, without phonons or spin–orbit coupling", "program": "dft", "known_error": "In our tests HSE06 left no gap in two magnets that are measured to have one of about 1 eV or more."}, "notes": ["The calculation keeps the crystal's symmetry, so it could miss a gap that needs orbitals or charges to order, or atoms to pair.", "The remaining notes are on the crystal's structure and ground state.", "Few compounds of Pa have been made, so a missing competing phase is likelier than usual.", "A partly filled 5f shell has several states in r²SCAN, and a calculation can end in one that is up to 0.1 eV per atom above the lowest, with another gap and another ranking of the magnetic orders.", "r²SCAN puts the filled 5f levels of protactinium too high and the empty ones too low, which can close a gap.", "r²SCAN+rVV10 can give a metal moments that are too large, or that the real one lacks, and can choose the wrong order."], "caution": "The crystal's structure or ground state is in some doubt; see the notes after the results.", "values": {"band_gap_eV": 0.0}, "structure": {"cell": {"a": 7.445, "b": 4.261, "c": 8.434, "beta": 106.98}, "sites": [["Cs", "1a", 0, 0, 0], ["Cs", "1e", 0.5, 0.5, 0], ["Ac", "1f", 0, 0.5, 0.5], ["Pa", "1g", 0.5, 0, 0.5], ["S", "2m", 0.2497, 0, 0.6942], ["S", "2n", 0.2867, 0.5, 0.3126]], "relaxed_in": "r²SCAN+rVV10", "starting_structure": "a calculated one from the Alexandria database"}, "ground_state": {"method": "r²SCAN+rVV10", "program": "dft", "energy_above_hull_meV_per_atom": 48, "band_gap_eV": 0.0, "band_gap_with_spin_orbit_eV": 0.0, "magnetic_order": "antiferromagnetic"}, "notes_on_the_results": {"notes": ["The remaining notes are on the crystal's structure and ground state.", "The ground state's moments on protactinium are the spins alone, without the orbital moments that spin–orbit coupling brings. The real moments on protactinium, and their order, may be quite different, or they may vanish."]}, "run_times": {"this_property": ["HSE06 single point with band energies, 2 runs (16 atoms, 15 k-points, bands at 11 k-points, spin-polarised): 7.6 to 8.0 min each on 32 vCPUs (AMD EPYC).", "PBEsol+U single point, 3 runs (16 atoms, 6 k-points, spin-polarised): 11 to 95 s each on 4 vCPUs (AMD EPYC), summing to 2.0 min.", "PBEsol+U search for the lowest filling of the orbitals (16 atoms, 6 k-points, spin-polarised, light settings): 75 s on 4 vCPUs (AMD EPYC).", "Together these used 8.5 vCPU-hours."]}}